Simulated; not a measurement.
{"formula": "MgCN2", "space_group": "I-42d", "property": "electric field gradients and quadrupole couplings", "method": {"name": "r²SCAN", "program": "dft", "known_error": "In our tests on 74 crystals, 83 quadrupole couplings of various elements lay typically 10% from the measured ones, and within 25% four times in five, though small ones can be far off."}, "notes": ["The gradients are for atoms at rest. Vzz is the tensor's principal value of largest size. A coupling is the size of eQVzz/h, for the isotope's tabulated quadrupole moment Q (Stone, IAEA, INDC(NDS)-0833, 2021).", "The remaining notes are on the crystal's structure and ground state.", "The gap in r²SCAN is typically 20 to 30% too narrow, by our tests."], "structure": {"cell": {"a": 8.897, "c": 5.576}, "sites": [["Mg", "8d", 0.0502, 0.25, 0.125], ["C", "8d", 0.5662, 0.25, 0.125], ["N", "16e", 0.0687, 0.6939, 0.4248]], "relaxed_in": "r²SCAN", "starting_structure": "a guess, made by putting other elements into another crystal's structure, and relaxing or resizing it with learned potentials"}, "values": {"sites": {"Mg": {"Vzz_1e21_V_per_m2": -0.98, "asymmetry": 0.47, "isotope": "25Mg", "quadrupole_coupling_size_MHz": 4.71, "highest_NQR_line_MHz": 1.36}, "C": {"Vzz_1e21_V_per_m2": -4.36, "asymmetry": 0.07}, "N": {"Vzz_1e21_V_per_m2": 1.89, "asymmetry": 0.43, "Vzz_axis": "towards a neighbouring C", "isotope": "14N", "quadrupole_coupling_size_MHz": 0.933, "highest_NQR_line_MHz": 0.801}}}, "ground_state": {"method": "r²SCAN", "program": "dft", "energy_above_hull_meV_per_atom": 94, "magnetic_order": "none"}, "notes_on_the_results": {"notes": ["By Löwdin's projections, N's p orbital along the axis of Vzz holds 1.40 electrons, and the two across it 1.50 each on average. These counts move charge from anions to cations, so they compare only between sites with like neighbours, and to about 0.03 electron. In our tests an imbalance of under 0.2 electron followed the gradient poorly.", "The remaining notes are on the crystal's structure and ground state.", "The crystal lies 94 meV per atom above another structure of this formula, one from the Materials Project in space group R-3m."]}, "run_times": {"this_property": ["r²SCAN single point with electric field gradients (16 atoms, 180 k-points): 11 s on 4 vCPUs (AMD EPYC).", "r²SCAN single point (16 atoms, 180 k-points): 19 s on 4 vCPUs (AMD EPYC).", "Together these used 2.0 vCPU-minutes."]}}